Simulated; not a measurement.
{"formula": "SrF2", "space_group": "Fm-3m", "property": "phonon spectrum", "method": {"name": "harmonic phonons by finite displacements in r²SCAN", "program": "The DFT code for the forces and phonopy 4.13 for the interpolation, with our own scripts for the force constants and sums", "known_error": "In our tests of r²SCAN on insulators without moments, the highest optical frequency at Γ, without any longitudinal shift, was typically 1.3% from the measured one (91 crystals) and the entropy at 298 K 1.2% (62), with nine in ten within about 6 and 4%, but one soft polar mode was 30% too low."}, "notes": ["The force constants are from frozen waves at 11 distinct wavevectors, on a superlattice that is at least 20 Å across.", "The LO–TO splitting is from Born charges and ε∞ found by perturbation theory with r²SCAN.", "The optical frequencies at Γ are without the shift of the longitudinal modes.", "The sums over the modes are given whether or not the crystal survives to each temperature, and leave out anharmonicity and thermal expansion.", "An instability between the calculated wavevectors could be missed, as could a weak one to a uniform strain.", "The Debye temperature is that of a Debye spectrum with the same mean frequency, and can lie far from the usual one, which rests on the sound waves.", "The dispersion's lines are in the reciprocal axes of the conventional cell, and run from Γ up to the wave that doubles the primitive cell. A point with * is interpolated, which is least sure for the lowest branches, and can make a real mode imaginary. At ζ = 0 the longitudinal modes have their shift for that direction.", "The remaining notes are on the crystal's structure and ground state.", "The gap of a halide in r²SCAN is typically 25 to 35% too narrow, by our tests."], "structure": {"cell": {"a": 5.791}, "sites": [["Sr", "4a", 0, 0, 0], ["F", "8c", 0.25, 0.25, 0.25]], "relaxed_in": "r²SCAN", "starting_structure": "a calculated one from the Materials Project"}, "values": {"has_imaginary_modes": false, "highest_frequency_cm-1": 388, "optical_frequencies_at_gamma_cm-1": [221, 221, 221, 288, 288, 288], "highest_longitudinal_frequency_at_gamma_cm-1": 388, "frequencies_at_zone_boundary_cm-1": {"L": [94, 94, 193, 246, 246, 256, 256, 277, 313], "X": [128, 128, 161, 192, 192, 209, 288, 288, 355]}, "dispersion_cm-1": {"(ζ, 0, 0)": {"ζ = 0": [0, 0, 0, 221, 221, 288, 288, 288, 388], "ζ = 1/4*": [40, 40, 76, 219, 219, 275, 289, 289, 384], "ζ = 1/2": [79, 79, 143, 211, 211, 239, 289, 289, 374], "ζ = 3/4*": [112, 112, 189, 191, 200, 200, 288, 288, 362], "ζ = 1": [128, 128, 161, 192, 192, 209, 288, 288, 355]}, "(ζ, ζ, 0)": {"ζ = 0": [0, 0, 0, 221, 221, 288, 288, 288, 388], "ζ = 1/4": [58, 58, 102, 216, 231, 275, 277, 289, 373], "ζ = 1/2": [98, 120, 169, 203, 241, 246, 255, 295, 340], "ζ = 3/4": [121, 160, 165, 193, 207, 210, 279, 291, 343], "ζ = 1": [128, 128, 161, 192, 192, 209, 288, 288, 355]}, "(ζ, ζ, ζ)": {"ζ = 0": [0, 0, 0, 221, 221, 288, 288, 288, 388], "ζ = 1/8*": [36, 36, 64, 223, 223, 285, 286, 286, 380], "ζ = 1/4*": [67, 67, 125, 228, 228, 277, 278, 278, 361], "ζ = 3/8*": [87, 87, 174, 237, 237, 266, 266, 273, 333], "ζ = 1/2": [94, 94, 193, 246, 246, 256, 256, 277, 313]}}, "density_of_states": {"bin_width_cm-1": 20, "percent_of_modes": [0, 0, 1, 2, 5, 7, 6, 3, 7, 8, 11, 10, 7, 8, 13, 1, 4, 5, 2, 0]}, "mean_frequency_cm-1": 217, "mean_frequency_by_element_cm-1": {"Sr": 149, "F": 251}, "debye_temperature_of_the_mean_frequency_K": 416, "widest_gap_cm-1": 9, "branch_groups": [{"branches": 8, "range_cm-1": [0, 304], "kinetic_energy_percent": {"F": 64, "Sr": 36}}, {"branches": 1, "range_cm-1": [313, 388], "kinetic_energy_percent": {"F": 91}}], "zero_point_energy_meV_per_atom": 40.3, "vibrational_free_energy_meV_per_atom": {"50 K": 40, "100 K": 38, "200 K": 25, "298 K": 1, "600 K": -112, "1000 K": -321}, "vibrational_entropy_J_per_K_mol_atoms": {"50 K": 1.6, "100 K": 7.0, "200 K": 18.5, "298 K": 27.1, "600 K": 43.6, "1000 K": 56.2}, "isochoric_heat_capacity_J_per_K_mol_atoms": {"50 K": 4.0, "100 K": 12.2, "200 K": 20.2, "298 K": 22.6, "600 K": 24.3, "1000 K": 24.7}, "isochoric_specific_heat_at_298_K_J_per_g_K": 0.539, "mean_on_site_force_constant_N_per_m": {"Sr": 134, "F": 75}, "rms_displacement_along_one_axis_at_298_K_Å": {"Sr": 0.082, "F": 0.1}, "rms_displacement_along_one_axis_at_0_K_Å": {"Sr": 0.039, "F": 0.063}}, "measured": ["The measured heat capacity is 23.33 J/(K·mol of atoms), at 298.15 K (quoted by the CRC Handbook of Chemistry and Physics, 2000).", "The measured standard entropy is 27.37 J/(K·mol of atoms), at 298.15 K (quoted by the CRC Handbook of Chemistry and Physics, 2000).", "A measured heat capacity is at constant pressure, and so tends to lie above one at constant volume. It also includes any share of the spins and of the conduction electrons.", "A measured entropy includes any share of the spins and of the conduction electrons, and what expansion adds, which a value at a fixed volume leaves out.", "Measured: Debye temperature 380 K.", "Measured: Debye temperature 378 K (cubic, single crystal).", "Measured: heat capacity 69.9 J/(mol K), or 23.3 J/(K·mol of atoms) (polycrystal, cast).", "Measured: heat capacity 69.9 J/(mol K) (295 K).", "Measured: heat capacity 69.9 J/(mol K) (polycrystal, cast).", "Measured: highest zone-centre phonon 383 cm⁻¹ (fluorite, 300 K).", "Measured: standard entropy 82.1 J/(mol K), or 27.4 J/(K·mol of atoms) (298 K).", "Measured: standard entropy 19.6 cal/(mol K) (single crystal, 298 K).", "Measured: zone-centre LO phonon 384 cm⁻¹ (fluorite, 80 K).", "Measured: zone-centre LO phonon 374 cm⁻¹ (infrared absorption).", "Measured: zone-centre LO phonon 389 cm⁻¹."], "ground_state": {"method": "r²SCAN", "program": "dft", "energy_above_hull_meV_per_atom": 0, "magnetic_order": "none"}, "notes_on_the_results": {"notes": ["The zone's boundary is listed only where a wave doubles the cell. The softest mode there has 86% of its kinetic energy on Sr and 14% on F, and moves the atoms mostly across the wavevector. Sr moves furthest.", "The remaining notes are on the crystal's structure and ground state.", "The crystal's relaxation began in space group Pnma with 12 atoms in the primitive cell, and ended within 0.03 Å of the higher symmetry of space group Fm-3m."]}, "run_times": {"this_property": ["r²SCAN single point, 10 runs: from 4 s (3 atoms, 256 k-points) to 15 s (12 atoms, 64 k-points) on 4 vCPUs (AMD EPYC), summing to 1.7 min.", "r²SCAN single point, 13 runs (24 atoms, 32 k-points): 8 to 12 s each on 16 vCPUs (AMD EPYC), summing to 2.2 min.", "r²SCAN DFPT permittivity and Born charges with their ground state (3 atoms, 6×6×6 k-mesh, further k-points of its own for the field's response): 6 s on 4 vCPUs (AMD EPYC).", "phonopy, phonon spectrum and thermal properties from given force constants (3 atoms): 2 s on 4 vCPUs (Intel Xeon).", "phonopy, phonon density of states from given force constants (3 atoms): 2 s on 4 vCPUs (Intel Xeon).", "phonopy, phonon dispersion from given force constants (3 atoms): 1 s on 4 vCPUs (Intel Xeon).", "Together these used 42 vCPU-minutes."]}}